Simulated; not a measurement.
{"material": "amorphous Y₀.₈Al₀.₂O₁.₅ on Si", "family": "amorphous insulators on silicon, germanium and other cubic channels", "design": {"channel": "Si", "host": "Y", "guest": "Al", "share": 0.2, "nitrogen": 0}, "what": "band alignment of amorphous Y₀.₈Al₀.₂O₁.₅ and Si(001), as the mean of 10 stacks", "method": "A stack is periodic, with two abrupt interfaces on Si(001), and has no native oxide, interlayer, hydrogen or fixed charge. The insulator has just enough extra anions to take the electrons of the faces' cut bonds. The insulator was melted and quenched between the faces by the learned potential PET-MAD, with every mass set to 25 u, under restraints that keep the channel whole, its back bonds free of anions, the anions apart and the film unpolarised. Then r²SCAN relaxed it for up to about eight steps at one k-point, with the channel's inner planes held, and lined up the two sides by the potentials at their atoms. The insulator's edges are medians over 6 cells of the glass alone, which PET-MAD quenched and r²SCAN relaxed. They are from PBE0 with 1/ε∞ of exact exchange, in one snapshot of PET-MAD's zero-point and 300 K vibrations. The channel's edges are HSE06's at r²SCAN's lattice, with the valence edge raised as spin–orbit coupling raises r²SCAN's. The code is our DFT code, but for the channel's lattice and spin–orbit shift and the glass's ε∞, which are VASP's. The optical permittivity is from r²SCAN in VASP.", "check_against_measurements": {"summary": "This method failed its check, against internal photoemission from one group on 12 channels and photoemission from seven groups on silicon. Between channels, a change in the insulator's conduction edge over the channel's valence edge was 0.68 eV off (root mean square), where 0.5 was allowed and predicting no change gives 0.70. A change of insulator was 0.69 eV off for electrons, against 0.64, and 0.87 for holes, against 0.92. Without silica, both were about twice as far off as predicting no change. Against internal photoemission, the conduction edges of insulators other than silica lay 0.5 eV too low on silicon, on average, and 0.5 eV too high on germanium. Barriers for holes were 0.7 eV too high on average, and Al₂O₃'s and HfO₂'s on silicon 0.9 to 2.3 eV too high. Nine of the alloy channels weren't compared, SiGe among them. The channel's gap, which the barrier for electrons subtracts, is unchecked, as are the density, the permittivity and the bonds.", "properties": {}}, "caveats": ["The potential feels no long-range field, and it sets where the ions near the interface end up, and so the interface's dipole. Melting eight pairs again in r²SCAN moved their mean barriers by up to 0.7 eV, and the standard errors leave that out.", "A stack has a gap if r²SCAN gives it over 0.3 eV at its one k-point. The others are averaged in, and the mean is unsound if they are the majority.", "By our own rule, a cell is partly crystallised if its cations' strongest Bragg peak is over half a perfect crystal's. Glassy ones have 0.15 to 0.4 of it, and some lie between.", "The hybrid's gaps of these glasses can miss those of real films by about 2 eV either way. Silica's is 9.9 eV against a measured 8.9 (Afanas'ev and Stesmans, 2000)."], "against_photoemission": "This very pair wasn't compared. In the check's Y₂O₃ on Si, the insulator's conduction edge over the channel's valence edge is 0.13 eV below the median of 2 series of measurements (whose values span 0.4 eV), and the barrier for holes is 0.14 eV below the median of 2 series of measurements (whose values span 0.8 eV). This design may miss by another amount.", "percent_of_stacks_with_a_gap": 80.0, "channel_gap_ev": 1.117, "values": {"electron_barrier_ev": 2.044, "hole_barrier_ev": 2.935, "insulator_gap_ev": 6.096, "density_g_cm3": 4.629, "optical_permittivity": 3.567}, "standard_errors_of_sampling": {"electron_barrier_ev": 0.14, "hole_barrier_ev": 0.123, "insulator_gap_ev": 0.096, "density_g_cm3": 0.046, "optical_permittivity": 0.025}, "standard_deviation_between_stacks_ev": 0.378, "with_the_glass_edges_from": {"r2scan": {"electron_barrier_ev": 1.444, "hole_barrier_ev": 1.72}, "hse06": {"electron_barrier_ev": 1.685, "hole_barrier_ev": 2.459}, "dielectric_dependent_pbe0_at_rest": {"electron_barrier_ev": 2.12, "hole_barrier_ev": 3.035}}, "partly_crystallised_but_counted_with_the_rest": {"stacks": "0 of 10", "cells_of_the_glass": "0 of 6"}, "definitions": "The barrier for holes is the channel's valence edge less the insulator's, and that for electrons is the insulator's conduction edge less the channel's. By our own rule, the glass's valence edge passes over one filled level for every 20 anions, which in oxides usually puts it 0.2 to 0.7 eV under the highest, and with nitrogen can put it further. Its conduction edge passes over up to as many empty levels that are spread over fewer than ten atoms.", "run_times": ["r²SCAN and HSE06 on the channel's crystal in our DFT code (8 atoms): 26 s on 16 vCPUs (Intel Xeon).", "melt, quench and vibrations of the glass with PET-MAD, 6 runs (100 atoms): 1,628 to 1,835 s each on 4 vCPUs (AMD EPYC, Intel Xeon).", "r²SCAN relaxation of the glass in our DFT code, 6 runs (100 atoms): 88 to 340 s each on 16 vCPUs (AMD EPYC, Intel Xeon).", "levels of the glass in our DFT code, once with HSE06 and twice with dielectric-dependent PBE0, 6 runs (100 atoms): 212 to 380 s each on 16 vCPUs (AMD EPYC, Intel Xeon).", "melt and quench of the insulator on the channel with PET-MAD, 10 runs (219 atoms): 498 to 783 s each on 16 vCPUs (Intel Xeon).", "r²SCAN relaxation of the stack in our DFT code, 10 runs (219 atoms): 92 to 165 s each on 16 vCPUs (AMD EPYC, Intel Xeon)."]}